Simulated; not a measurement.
{"formula": "Ta4Nb5Mo", "space_group": "P4/mmm", "property": "relaxed structure and formation energy", "method": {"name": "r²SCAN", "program": "dft", "known_error": "On alloys and other crystals with few anions or none in our tests, it missed measured formation enthalpies by 0.05 eV per atom and volumes by 1.5% on average. Its competing phases and elements may have used any of our builds. Put on one zero, their energies agreed within 0.13 meV per atom in nine of ten, but about one magnetic run in fifty ended in another state."}, "notes": ["A learned potential took the relaxation's first steps, and DFT finished it. No distortion of lower symmetry was looked for, except any that an order of spins or orbitals brings, so the crystal may be unstable against one.", "The values with spin–orbit coupling rest on a further run, with no atom moved. All the others leave it out.", "The hull is built from a list of measured and predicted phases of these elements, in the same method. Most of those were relaxed by a learned potential and then loosely by DFT, which in a few left the potential's cell as it was.", "In our tests the cohesive energies of 22 transition metals missed by 0.4 eV per atom on average, and a compound carries its elements' errors in proportion.", "The states at the Fermi level are averaged over about 0.1 eV.", "A label such as Ta1 counts that element's sites, in the structure's order.", "The formation energy is relative to bcc Ta, bcc Nb and bcc Mo.", "Our list of phases has no other structure of this formula, so none was compared."], "values": {"formation_energy_eV_per_atom": -0.023, "energy_above_hull_meV_per_atom": 29, "cohesive_energy_eV_per_atom": 6.98, "band_gap_eV": 0.0, "states_at_fermi_level_per_eV_per_atom": 1.22, "unenhanced_sommerfeld_coefficient_mJ_per_K2_per_mol_of_atoms": 2.87, "density_g_per_cm3": 12.01, "volume_Å3_per_atom": 17.75, "magnetic_order": "none", "formation_energy_with_spin_orbit_eV_per_atom": -0.026, "band_gap_with_spin_orbit_eV": 0.0, "states_at_fermi_level_with_spin_orbit_per_eV_per_atom": 1.23, "dimensions_of_bonding": 3, "is_polar": false, "nearest_neighbours_Å": {"Nb–Mo": 2.8, "Ta–Nb": 2.85}, "neighbours": {"Ta1": "8 Nb (4 at 2.85 and 4 at 2.86 Å) and 6 Ta (4 at 3.28, 1 at 3.32 and 1 at 3.34 Å)", "Ta2": "8 Nb (4 at 2.85 and 4 at 2.88 Å), 1 Mo at 3.27 Å and 5 Ta (4 at 3.28 and 1 at 3.32 Å)", "Nb1": "8 Ta at 2.86 Å and 6 Nb (4 at 3.28 and 2 at 3.33 Å)", "Nb2": "8 Ta at 2.85 Å and 6 Nb (4 at 3.28, 1 at 3.33 and 1 at 3.36 Å)", "Nb3": "4 Mo at 2.80 Å, 4 Ta at 2.88 Å and 6 Nb (1 at 3.13, 4 at 3.28 and 1 at 3.36 Å)", "Mo": "8 Nb at 2.80 Å, 2 Ta at 3.27 Å and 4 Mo at 3.28 Å"}, "lowest_mixture_of_other_formulas": [{"formula": "Ta3Nb13", "space_group": "Amm2", "share_of_atoms": 0.518, "formation_energy_eV_per_atom": -0.003, "structure_is_from": "Alexandria"}, {"formula": "Ta5Mo2", "space_group": "C2/m", "share_of_atoms": 0.35, "formation_energy_eV_per_atom": -0.141, "structure_is_from": "Alexandria"}, {"formula": "Ta2Nb3", "space_group": "C2/m", "share_of_atoms": 0.132, "formation_energy_eV_per_atom": -0.005, "structure_is_by_analogy": true}], "energy_above_that_mixture_meV_per_atom": 29}, "structure": {"cell": {"a": 3.278, "c": 16.517}, "sites": [["Ta", "2g", 0, 0, 0.101], ["Ta", "2g", 0, 0, 0.3019], ["Nb", "1c", 0.5, 0.5, 0], ["Nb", "2h", 0.5, 0.5, 0.2018], ["Nb", "2h", 0.5, 0.5, 0.4051], ["Mo", "1b", 0, 0, 0.5]], "relaxed_in": "r²SCAN", "before_relaxation": {"source": "a calculated one from the Alexandria database", "space_group": "P4/mmm", "cell": {"a": 3.287, "c": 16.604}, "sites": [["Ta", "2g", 0, 0, 0.1011], ["Ta", "2g", 0, 0, 0.3022], ["Nb", "1c", 0.5, 0.5, 0], ["Nb", "2h", 0.5, 0.5, 0.2019], ["Nb", "2h", 0.5, 0.5, 0.4047], ["Mo", "1b", 0, 0, 0.5]]}}, "notes_on_the_results": {"notes": ["The relaxed crystal is itself among the listed phases, one from Alexandria.", "No lower state came from starting with parallel or opposed spins. The first, coarse run had moments, which died in the relaxation."]}, "run_times": {"relaxation_and_ground_state": ["The learned potential PET-MAD, first guess at the structure, which DFT may not use (10 atoms): 9 s on 4 vCPUs (AMD EPYC).", "r²SCAN single point, 16 runs (10 atoms): from 5 s (256 k-points, light settings) to 24 s (256 k-points, spin-polarised, light settings) on 4 vCPUs (AMD EPYC), summing to 3.9 min.", "r²SCAN single point, 4 runs (20 atoms, 128 k-points, spin-polarised, light settings): 11 to 20 s each on 16 vCPUs (AMD EPYC), summing to 62 s.", "r²SCAN relaxation, 3 runs (10 atoms): from 10 s (484 k-points, 4 steps) to 16 s (256 k-points, spin-polarised, 5 steps) on 16 vCPUs (AMD EPYC), summing to 41 s.", "r²SCAN single point with band energies (10 atoms, 288 k-points, bands at 141 k-points): 10 s on 16 vCPUs (AMD EPYC).", "r²SCAN single point with density of states (10 atoms, 98 k-points, 784-point k-mesh for the density of states): 21 s on 4 vCPUs (AMD EPYC).", "r²SCAN+SOC single point with density of states (10 atoms, 98 k-points, 784-point k-mesh for the density of states): 21 s on 16 vCPUs (AMD EPYC).", "Together these used 53 vCPU-minutes."]}}